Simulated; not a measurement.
{"formula": "BaRhPuS3", "space_group": "Cmcm", "property": "band gap", "method": {"name": "HSE06, without phonons or spin–orbit coupling", "program": "dft", "known_error": "In our tests HSE06 left no gap in two magnets that are measured to have one of about 1 eV or more."}, "notes": ["The calculation keeps the crystal's symmetry, so it could miss a gap that needs orbitals or charges to order, or atoms to pair.", "Spin–orbit coupling, which is left out, can open a gap in a partly filled 4d or 5d shell.", "The remaining notes are on the crystal's structure and ground state.", "A partly filled 5f shell has several states in r²SCAN, and a calculation can end in one that is up to 0.1 eV per atom above the lowest, with another gap and another ranking of the magnetic orders. In our tests, r²SCAN's volumes for metals with moments on plutonium ran from 6% too small to 10% too large.", "The ground state's moments on plutonium are the spins alone, without the orbital moments that spin–orbit coupling brings. The real moments on plutonium, and their order, may be quite different, and in many such metals they vanish.", "DFT can miss strong correlation in the 5f bands of plutonium, so the real states at the Fermi level may be quite different.", "r²SCAN can give a metal moments that are too large, or that the real one lacks, and can choose the wrong order."], "caution": "Some of these results are doubtful; see the notes after them.", "structure": {"cell": {"a": 3.886, "b": 14.009, "c": 10.168}, "sites": [["Ba", "4c", 0, 0.2567, 0.25], ["Rh", "4c", 0, 0.526, 0.25], ["Pu", "4a", 0, 0, 0], ["S", "4c", 0, 0.9321, 0.25], ["S", "8f", 0, 0.3652, 0.5624]], "relaxed_in": "r²SCAN", "starting_structure": "a calculated one from the Alexandria database"}, "values": {"band_gap_eV": 0.0}, "ground_state": {"method": "r²SCAN", "program": "dft", "energy_above_hull_meV_per_atom": 68, "band_gap_eV": 0.0, "band_gap_with_spin_orbit_eV": 0.0, "magnetic_order": "antiferromagnetic", "kind_of_order_is_decided_in_this_method": false}, "notes_on_the_results": {"notes": ["HSE06's state is the lower of two that were found with the d or f orbitals filled differently, by 5 meV per atom.", "The remaining notes are on the crystal's structure and ground state.", "The magnetic order is undecided, since the lowest states are too close to rank with confidence."]}, "run_times": {"this_property": ["HSE06 single point with band energies, 3 runs (24 atoms, 32 k-points, bands at 8 k-points, spin-polarised): 24 min to 2.5 h each on 32 vCPUs (Intel Xeon), summing to 3.5 h.", "PBEsol+U single point, 3 runs (24 atoms, 6 k-points, spin-polarised): 37 to 76 s each on 4 vCPUs (Intel Xeon), summing to 3.0 min.", "PBEsol+U search for the lowest filling of the orbitals (24 atoms, 6 k-points, spin-polarised, light settings): 4.1 min on 16 vCPUs (AMD EPYC).", "HSE06 single point with band energies, with its SCF unconverged, 2 runs (24 atoms, 32 k-points, bands at 8 k-points, spin-polarised): 5.8 to 10 min each on 32 vCPUs (Intel Xeon).", "Together these used 122 vCPU-hours."]}}